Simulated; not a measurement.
{"formula": "Zr4SnGeC2", "space_group": "P-6m2", "property": "Bader charges", "method": {"name": "r²SCAN, with Bader's analysis of the density", "program": "our DFT code", "known_error": "In our tests on over 100 crystals, our DFT code's and VASP's mean charges of an element differed by 0.01 e in the median, and by about 0.3 e at most, in perchlorates, where our DFT code's match a calculation with all the electrons."}, "notes": ["Sites are numbered by element in the order of the structure's list, and are given only where an element's atoms differ by 0.05 e or more.", "A Bader charge is not an oxidation state: in a salt it's usually smaller, and in an alloy it also counts how the atoms share the space.", "Our own script averages the atoms' charges, and gives any maximum of the density on a bond between two like atoms of a non-metal or metalloid to those atoms.", "Electrons between the atoms, as in an electride, count as an atom's unless the density has a maximum there.", "The values leave out spin–orbit coupling."], "structure": {"cell": {"a": 3.362, "c": 14.15}, "sites": [["Zr", "2g", 0, 0, 0.3492], ["Zr", "2h", "1/3", "2/3", 0.1711], ["Sn", "1a", 0, 0, 0], ["Ge", "1d", "1/3", "2/3", 0.5], ["C", "2i", "2/3", "1/3", 0.2599]], "relaxed_in": "r²SCAN", "starting_structure": "a calculated one from the Open Quantum Materials Database"}, "values": {"mean_charges_e": {"Zr": 1.64, "Sn": -0.99, "Ge": -1.19, "C": -2.19}, "charges_of_unlike_sites_e": {"Zr1": 1.69, "Zr2": 1.6}, "mean_basin_volumes_Å3": {"Zr": 13.9, "Sn": 28.7, "Ge": 24.6, "C": 14.9}}, "ground_state": {"method": "r²SCAN", "program": "our DFT code", "energy_above_hull_meV_per_atom": 41, "magnetic_order": "none"}, "run_times": {"this_property": ["Our DFT code, r²SCAN single point with Bader charges (8 atoms, 900 k-points): 16 s on 4 vCPUs (AMD EPYC)."]}}